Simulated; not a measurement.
{"material": "amorphous Al₀.₆Zr₀.₄O₁.₇ on InAlAs₂", "family": "amorphous insulators on silicon, germanium and other cubic channels", "design": {"channel": "InAlAs2", "host": "Al", "guest": "Zr", "share": 0.4, "nitrogen": 0}, "what": "one cell of amorphous Al₀.₆Zr₀.₄O₁.₇", "formula": "Al24Zr16O68", "method": "Quenched from the melt with the learned potential PET-MAD, which also gave the vibrations, and relaxed with its cell in r²SCAN (our DFT code). The gap with vibrations is from one snapshot, so its difference from the gap at rest is noisy. A gap is at Γ. It passes over one filled level for every 20 anions, and up to as many empty ones that are spread over fewer than ten atoms. The optical permittivity is from r²SCAN in VASP.", "check_against_measurements": {"summary": "This method failed its check, against internal photoemission from one group on 12 channels and photoemission from seven groups on silicon. Between channels, a change in the insulator's conduction edge over the channel's valence edge was 0.68 eV off (root mean square), where 0.5 was allowed and predicting no change gives 0.70. A change of insulator was 0.69 eV off for electrons, against 0.64, and 0.87 for holes, against 0.92. Without silica, both were about twice as far off as predicting no change. Against internal photoemission, the conduction edges of insulators other than silica lay 0.5 eV too low on silicon, on average, and 0.5 eV too high on germanium. Barriers for holes were 0.7 eV too high on average, and Al₂O₃'s and HfO₂'s on silicon 0.9 to 2.3 eV too high. Nine of the alloy channels weren't compared, SiGe among them. The channel's gap, which the barrier for electrons subtracts, is unchecked, as are the density, the permittivity and the bonds.", "properties": {}}, "caveats": ["By our own rule, a cell is partly crystallised if its cations' strongest Bragg peak is over half a perfect crystal's. Glassy ones have 0.15 to 0.4 of it, and some lie between.", "The hybrid's gaps of these glasses can miss those of real films by about 2 eV either way. Silica's is 9.9 eV against a measured 8.9 (Afanas'ev and Stesmans, 2000)."], "quench_ps": 13.8, "partly_crystallised": false, "density_g_cm3": 4.076, "optical_permittivity_zz": 3.464, "gap_ev": {"r2scan": 4.524, "hse06": 5.57, "dielectric_dependent_pbe0": 6.715, "dielectric_dependent_pbe0_with_vibrations": 6.512}, "cations": {"Al": {"anions_around": 4.625, "median_bond_angstrom": 1.817}, "Zr": {"anions_around": 6.375, "median_bond_angstrom": 2.123}}, "largest_force_left_ev_angstrom": 0.049, "structure_from_learned_potential": {"lattice_angstrom": [[10.943, 0.0, 0.0], [0.0, 10.943, 0.0], [0.0, 0.0, 10.943]], "sites_fractional": [["Zr", 0.5697, 0.1622, 0.1582], ["Al", 0.8784, 0.0209, 0.7477], ["Zr", 0.1276, 0.8988, 0.3786], ["O", 0.7922, 0.8946, 0.7022], ["Al", 0.6347, 0.0413, 0.4261], ["O", 0.5503, 0.7206, 0.4224], ["Al", 0.2586, 0.6071, 0.2547], ["Zr", 0.4845, 0.4661, 0.1788], ["O", 0.6306, 0.818, 0.878], ["O", 0.4215, 0.6417, 0.228], ["O", 0.1633, 0.7301, 0.6558], ["Zr", 0.8488, 0.6552, 0.9431], ["O", 0.5409, 0.2836, 0.7195], ["O", 0.5406, 0.4547, 0.4877], ["O", 0.6391, 0.577, 0.2839], ["O", 0.8193, 0.2663, 0.0187], ["Zr", 0.1282, 0.5957, 0.9955], ["O", 0.0285, 0.7407, 0.9585], ["Al", 0.6701, 0.8611, 0.0497], ["Zr", 0.3775, 0.4399, 0.5934], ["Al", 0.6382, 0.5814, 0.4495], ["Al", 0.3671, 0.9752, 0.3099], ["O", 0.0048, 0.4112, 0.7213], ["O", 0.3504, 0.1946, 0.8852], ["Zr", 0.5362, 0.6554, 0.8914], ["O", 0.1019, 0.2148, 0.802], ["O", 0.4383, 0.542, 0.7576], ["Al", 0.7628, 0.5073, 0.2057], ["Al", 0.7065, 0.3766, 0.9557], ["O", 0.1608, 0.6631, 0.3692], ["O", 0.5696, 0.7256, 0.0753], ["O", 0.1761, 0.2131, 0.2746], ["O", 0.7002, 0.0934, 0.787], ["O", 0.7639, 0.4089, 0.5719], ["O", 0.3015, 0.834, 0.4059], ["Zr", 0.8424, 0.9501, 0.2789], ["O", 0.3134, 0.454, 0.277], ["Al", 0.7464, 0.1335, 0.9472], ["O", 0.1184, 0.2192, 0.5398], ["Al", 0.127, 0.8843, 0.6942], ["Zr", 0.2032, 0.3504, 0.1583], ["O", 0.59, 0.8698, 0.6218], ["O", 0.6262, 0.1856, 0.5004], ["O", 0.4928, 0.0104, 0.8085], ["O", 0.8608, 0.4763, 0.3273], ["Zr", 0.346, 0.402, 0.8969], ["Al", 0.2096, 0.1119, 0.8657], ["O", 0.7483, 0.6617, 0.5388], ["O", 0.8709, 0.6489, 0.766], ["O", 0.8596, 0.6188, 0.1418], ["O", 0.8254, 0.835, 0.0046], ["Al", 0.3788, 0.9015, 0.828], ["O", 0.4233, 0.0994, 0.2152], ["O", 0.2367, 0.6964, 0.1165], ["O", 0.3724, 0.2832, 0.476], ["O", 0.7558, 0.9342, 0.453], ["O", 0.1898, 0.9661, 0.2235], ["O", 0.4456, 0.8644, 0.2116], ["O", 0.2638, 0.0468, 0.4246], ["O", 0.9621, 0.8044, 0.3165], ["O", 0.1811, 0.4063, 0.973], ["Al", 0.1058, 0.0948, 0.1546], ["O", 0.3366, 0.6245, 0.5583], ["O", 0.3846, 0.7991, 0.9479], ["Al", 0.0077, 0.0989, 0.5265], ["Al", 0.5657, 0.7433, 0.2531], ["Al", 0.2385, 0.2001, 0.4268], ["O", 0.6995, 0.8411, 0.2191], ["O", 0.5964, 0.2381, 0.958], ["O", 0.3789, 0.3326, 0.0852], ["O", 0.2387, 0.5899, 0.8526], ["O", 0.0096, 0.9282, 0.7892], ["O", 0.4923, 0.9711, 0.4263], ["Al", 0.3879, 0.7619, 0.1032], ["Zr", 0.9788, 0.3144, 0.9169], ["Al", 0.1594, 0.6136, 0.5267], ["Zr", 0.4372, 0.8148, 0.5246], ["O", 0.6653, 0.4258, 0.107], ["O", 0.9582, 0.0127, 0.1429], ["O", 0.9813, 0.0482, 0.3766], ["O", 0.3987, 0.7866, 0.7176], ["O", 0.6615, 0.0269, 0.0403], ["O", 0.2434, 0.9722, 0.7763], ["O", 0.6912, 0.0878, 0.28], ["O", 0.7904, 0.3384, 0.8145], ["O", 0.1075, 0.5195, 0.1861], ["Al", 0.7367, 0.8219, 0.5688], ["Al", 0.131, 0.3287, 0.6656], ["Al", 0.5294, 0.2976, 0.4335], ["Zr", 0.7202, 0.26, 0.6607], ["O", 0.2839, 0.3531, 0.7273], ["O", 0.1493, 0.036, 0.9965], ["O", 0.19, 0.4547, 0.5554], ["O", 0.0657, 0.2406, 0.0758], ["O", 0.6864, 0.5461, 0.9082], ["O", 0.5492, 0.3121, 0.2774], ["Al", 0.6379, 0.9357, 0.7631], ["Al", 0.3028, 0.6582, 0.7223], ["O", 0.4459, 0.5312, 0.0006], ["O", 0.8869, 0.1329, 0.6294], ["Al", 0.5035, 0.1716, 0.8314], ["Zr", 0.9914, 0.9265, 0.9775], ["Zr", 0.9765, 0.611, 0.3032], ["Zr", 0.8868, 0.5295, 0.6346], ["O", 0.9618, 0.4977, 0.9596], ["O", 0.9957, 0.5988, 0.504], ["O", 0.078, 0.9535, 0.5603], ["O", 0.8915, 0.0739, 0.9033]]}, "structure_after_r2scan": {"lattice_angstrom": [[11.161, -0.124, -0.161], [-0.124, 10.623, -0.001], [-0.161, -0.001, 10.982]], "sites_fractional": [["Zr", 0.5795, 0.1719, 0.1562], ["Al", 0.8752, 0.022, 0.7482], ["Zr", 0.1315, 0.8874, 0.3758], ["O", 0.7893, 0.89, 0.7012], ["Al", 0.6389, 0.0428, 0.4182], ["O", 0.549, 0.7246, 0.4202], ["Al", 0.2837, 0.6507, 0.2814], ["Zr", 0.4751, 0.4638, 0.1858], ["O", 0.6326, 0.817, 0.8734], ["O", 0.4363, 0.6474, 0.2221], ["O", 0.1559, 0.7213, 0.6622], ["Zr", 0.853, 0.6507, 0.9455], ["O", 0.5435, 0.2818, 0.7161], ["O", 0.5335, 0.4581, 0.495], ["O", 0.6402, 0.5747, 0.2872], ["O", 0.8184, 0.2697, 0.028], ["Zr", 0.132, 0.6009, 0.0012], ["O", 0.0297, 0.7452, 0.9655], ["Al", 0.6769, 0.8612, 0.0471], ["Zr", 0.3703, 0.4432, 0.5922], ["Al", 0.6328, 0.5828, 0.4503], ["Al", 0.3699, 0.9727, 0.2873], ["O", 0.0023, 0.4072, 0.7161], ["O", 0.3506, 0.1975, 0.8896], ["Zr", 0.5449, 0.6483, 0.8901], ["O", 0.1046, 0.218, 0.81], ["O", 0.4359, 0.5571, 0.7537], ["Al", 0.7534, 0.4951, 0.2094], ["Al", 0.7053, 0.3733, 0.9606], ["O", 0.1498, 0.6681, 0.3717], ["O", 0.5763, 0.7245, 0.0692], ["O", 0.1816, 0.2115, 0.2855], ["O", 0.7112, 0.087, 0.7858], ["O", 0.7591, 0.4079, 0.5741], ["O", 0.3138, 0.8089, 0.3628], ["Zr", 0.8481, 0.9538, 0.2777], ["O", 0.3068, 0.4791, 0.2866], ["Al", 0.7507, 0.1355, 0.9455], ["O", 0.1273, 0.2042, 0.5491], ["Al", 0.1224, 0.8801, 0.6993], ["Zr", 0.1947, 0.3627, 0.1745], ["O", 0.5881, 0.8722, 0.6142], ["O", 0.6236, 0.1827, 0.5026], ["O", 0.4965, 0.0143, 0.8039], ["O", 0.8573, 0.4633, 0.3256], ["Zr", 0.3329, 0.4074, 0.9051], ["Al", 0.2092, 0.1136, 0.8736], ["O", 0.7461, 0.6611, 0.5383], ["O", 0.8677, 0.6461, 0.7685], ["O", 0.846, 0.6079, 0.1384], ["O", 0.8281, 0.8366, 0.0028], ["Al", 0.379, 0.9068, 0.8205], ["O", 0.4306, 0.1051, 0.2014], ["O", 0.2481, 0.6976, 0.1213], ["O", 0.3705, 0.2768, 0.4831], ["O", 0.7571, 0.936, 0.4495], ["O", 0.1923, 0.9661, 0.225], ["O", 0.4561, 0.8714, 0.1902], ["O", 0.2758, 0.0251, 0.43], ["O", 0.9618, 0.803, 0.3085], ["O", 0.1761, 0.409, 0.983], ["Al", 0.1076, 0.0983, 0.1615], ["O", 0.3266, 0.6287, 0.5533], ["O", 0.3906, 0.7908, 0.9317], ["Al", 0.0088, 0.0895, 0.53], ["Al", 0.5723, 0.7469, 0.249], ["Al", 0.2415, 0.184, 0.4373], ["O", 0.705, 0.8417, 0.2173], ["O", 0.5966, 0.2351, 0.9536], ["O", 0.3618, 0.3392, 0.0966], ["O", 0.2395, 0.5904, 0.8558], ["O", 0.007, 0.9312, 0.788], ["O", 0.4957, 0.9731, 0.4083], ["Al", 0.3995, 0.7567, 0.0886], ["Zr", 0.9771, 0.3104, 0.9222], ["Al", 0.1505, 0.6093, 0.5282], ["Zr", 0.4343, 0.8253, 0.5128], ["O", 0.6514, 0.4059, 0.1139], ["O", 0.9619, 0.014, 0.1443], ["O", 0.989, 0.0459, 0.3771], ["O", 0.3814, 0.8075, 0.6951], ["O", 0.6713, 0.0289, 0.0412], ["O", 0.2383, 0.9729, 0.7861], ["O", 0.6977, 0.0968, 0.2785], ["O", 0.7904, 0.3312, 0.8211], ["O", 0.0875, 0.5199, 0.1801], ["Al", 0.7329, 0.8236, 0.5655], ["Al", 0.1298, 0.3255, 0.6697], ["Al", 0.5238, 0.296, 0.4433], ["Zr", 0.7176, 0.2566, 0.6636], ["O", 0.2841, 0.3565, 0.7298], ["O", 0.1491, 0.0411, 0.0039], ["O", 0.1843, 0.4483, 0.5549], ["O", 0.0614, 0.2451, 0.088], ["O", 0.6899, 0.5383, 0.9143], ["O", 0.5396, 0.3133, 0.2886], ["Al", 0.6381, 0.9345, 0.7586], ["Al", 0.3016, 0.6643, 0.7237], ["O", 0.4499, 0.5294, 0.0002], ["O", 0.8906, 0.1293, 0.6258], ["Al", 0.4964, 0.1782, 0.8314], ["Zr", 0.9915, 0.9326, 0.978], ["Zr", 0.9713, 0.6028, 0.2984], ["Zr", 0.8862, 0.5295, 0.6336], ["O", 0.9661, 0.4989, 0.9562], ["O", 0.9908, 0.5948, 0.5014], ["O", 0.082, 0.9406, 0.5573], ["O", 0.8987, 0.088, 0.9023]]}, "run_times": ["r²SCAN and HSE06 on the channel's crystal in our DFT code (8 atoms): 322 s on 16 vCPUs (Intel Xeon).", "melt, quench and vibrations of the glass with PET-MAD, 6 runs (108 atoms): 985 to 3,198 s each on 4 vCPUs (AMD EPYC, Intel Xeon).", "r²SCAN relaxation of the glass in our DFT code, 6 runs (108 atoms): 69 to 282 s each on 16 vCPUs (AMD EPYC, Intel Xeon).", "levels of the glass in our DFT code, once with HSE06 and twice with dielectric-dependent PBE0, 6 runs (108 atoms): 236 to 320 s each on 16 vCPUs (AMD EPYC).", "melt and quench of the insulator on the channel with PET-MAD, 10 runs (254 atoms): 1,048 to 1,678 s each on 16 vCPUs (AMD EPYC).", "r²SCAN relaxation of the stack in our DFT code, 10 runs (254 atoms): 205 to 710 s each on 16 vCPUs (AMD EPYC, Intel Xeon)."]}